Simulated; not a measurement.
{"formula": "SrCa3Sb3", "space_group": "P2_13", "property": "relaxed structure and formation energy", "method": {"name": "r²SCAN+rVV10", "program": "dft"}, "notes": ["A learned potential took the relaxation's first steps, and DFT finished it. No distortion of lower symmetry was looked for, except any that an order of spins or orbitals brings, so the crystal may be unstable against one.", "The values with spin–orbit coupling rest on a further run, with no atom moved. All the others leave it out.", "The hull is built from a list of measured and predicted phases of these elements, in the same method. Most of those were relaxed by a learned potential and then loosely by DFT, which in a few left the potential's cell as it was.", "The states at the Fermi level are averaged over about 0.1 eV.", "A label such as Ca1 counts that element's sites, in the structure's order.", "The formation energy is relative to fcc Sr (ferromagnetic in r²SCAN+rVV10, unlike the real metal; the moments lower that metal by about 8 meV per Sr atom), fcc Ca and rhombohedral Sb.", "Our list of phases has no other structure of this formula, so none was compared."], "values": {"formation_energy_eV_per_atom": -1.184, "energy_above_hull_meV_per_atom": 48, "cohesive_energy_eV_per_atom": 3.61, "band_gap_eV": 0.0, "states_at_fermi_level_per_eV_per_atom": 0.76, "unenhanced_sommerfeld_coefficient_mJ_per_K2_per_mol_of_atoms": 1.78, "density_g_per_cm3": 4.35, "volume_Å3_per_atom": 31.24, "magnetic_order": "none", "formation_energy_with_spin_orbit_eV_per_atom": -1.19, "band_gap_with_spin_orbit_eV": 0.0, "states_at_fermi_level_with_spin_orbit_per_eV_per_atom": 0.67, "dimensions_of_bonding": 3, "is_polar": false, "nearest_neighbours_Å": {"Ca–Sb": 3.17, "Sr–Sb": 3.26}, "neighbours": {"Sr": "6 Sb (3 at 3.26 and 3 at 3.43 Å) and 3 Ca at 3.65 Å", "Ca1": "6 Sb (3 at 3.20 and 3 at 3.40 Å) and 3 Ca at 3.66 Å", "Ca2": "6 Sb (3 at 3.22 and 3 at 3.38 Å) and 3 Ca at 3.66 Å", "Ca3": "6 Sb (3 at 3.17 and 3 at 3.45 Å) and 3 Sr at 3.65 Å", "Sb": "6 Ca at 3.17 to 3.45 Å and 2 Sr at 3.26 and 3.43 Å"}, "lowest_mixture_of_other_formulas": [{"formula": "Sr2Ca3Sb4", "space_group": "P2_1/c", "share_of_atoms": 0.584, "formation_energy_eV_per_atom": -1.234, "structure_is_by_analogy": true}, {"formula": "Ca16Sb11", "space_group": "P-42_1m", "share_of_atoms": 0.351, "formation_energy_eV_per_atom": -1.224, "structure_is_from": "Alexandria"}, {"formula": "SrCa2Sb2", "space_group": "P-3m1", "share_of_atoms": 0.065, "formation_energy_eV_per_atom": -1.244, "structure_is_by_analogy": true}], "energy_above_that_mixture_meV_per_atom": 48}, "structure": {"cell": {"a": 9.564}, "sites": [["Sr", "4a", 0.3223, 0.3223, 0.3223], ["Ca", "4a", 0.0729, 0.0729, 0.0729], ["Ca", "4a", 0.5731, 0.5731, 0.5731], ["Ca", "4a", 0.8266, 0.8266, 0.8266], ["Sb", "12b", 0.0069, 0.7494, 0.1291]], "relaxed_in": "r²SCAN+rVV10", "before_relaxation": {"source": "a calculated one from the Alexandria database", "space_group": "P2_13", "cell": {"a": 9.645}, "sites": [["Sr", "4a", 0.3214, 0.3214, 0.3214], ["Ca", "4a", 0.0723, 0.0723, 0.0723], ["Ca", "4a", 0.5729, 0.5729, 0.5729], ["Ca", "4a", 0.8266, 0.8266, 0.8266], ["Sb", "12b", 0.0074, 0.7492, 0.1291]]}}, "notes_on_the_results": {"notes": ["No lower state came from starting with parallel or opposed spins.", "Its Fermi level lies about 0.6 eV below a gap of about 1.4 eV, with 4 holes between them for every 28 atoms."], "on_the_method": {"known_error": "On compounds with a large volume per atom in our tests, it missed measured formation enthalpies by 0.06 eV per atom and volumes by 1.7% on average. Its competing phases and elements may have used any of our builds. Put on one zero, their energies agreed within 0.13 meV per atom in nine of ten, but about one magnetic run in fifty ended in another state."}}, "run_times": {"relaxation_and_ground_state": ["The learned potential PET-MAD, first guess at the structure, which DFT may not use (28 atoms): 9 s on 4 vCPUs (Intel Xeon).", "r²SCAN+rVV10 single point, 13 runs: from 14 s (28 atoms, 54 k-points, light settings) to 2.7 min (56 atoms, 32 k-points, spin-polarised, light settings) on 16 vCPUs (Intel Xeon), summing to 11 min.", "r²SCAN+rVV10 relaxation (28 atoms, 54 k-points, 4 steps): 20 s on 16 vCPUs (Intel Xeon).", "r²SCAN+rVV10 single point with band energies (28 atoms, 54 k-points, bands at 32 k-points): 42 s on 16 vCPUs (Intel Xeon).", "r²SCAN+rVV10 single point with density of states (28 atoms, 3×3×3 k-mesh, 6×6×6 k-mesh for the density of states): 23 s on 16 vCPUs (Intel Xeon).", "r²SCAN+rVV10+SOC single point with density of states (28 atoms, 3×3×3 k-mesh, 6×6×6 k-mesh for the density of states): 2.2 min on 16 vCPUs (Intel Xeon).", "Together these used 3.9 vCPU-hours."]}}